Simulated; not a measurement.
{"material": "amorphous SiO₂/largely crystalline HfO₂ with an oxide layer of P, at 3.6×10¹⁴ cations/cm²", "family": "thinner and thicker dipole layers between amorphous silica and largely crystalline hafnia", "design": {"dopant": "P", "codopant": null, "share": 50, "cations": 4}, "added_cations_1e14_per_cm2": {"P": 3.63}, "method": "Learned potentials made this structure. NEP89 quenched the two films, and PET-MAD relaxed them, and then, with every mass set to 25 u, melted the middle of the stack at 5000 K, held it at 3200 K for 4.5 ps, cooled it to 1400 K in 9 ps and then to 100 K, and relaxed it. r²SCAN at 500 eV (PAW, Γ point, dipole correction) then relaxed it for up to 12 steps, towards 0.12 eV/Å. Atoms tagged 0 stayed where the potentials put them, and those tagged 2 moved as one body. The undoped stacks' and crystalline oxides' values were calculated beforehand in the DFT code, with the same PAW files. A threshold shift is the vacuum step of a blank, which is the same stack with a layer of HfO₂, less this stack's. In trials with P alone, at eight cations a cell, no chain of bonds joined the silica to the hafnia in 3 of 16 cells. The shift of such a cell is that of two separate faces with the oxide between them, and not of a bonded gate stack. The blank's layer has as many cations as this one. What HSE06 adds to the blank is taken from a blank with eight. No cell was tested for whether bonds still join the silica to the hafnia.", "check_against_measurements": "At this dose the method failed its check. With La, Al and Y, mean shifts from the blank were 0.165 V off, where predicting no shift gives 0.166, though the three came out in the measured order. From the stack with no layer, which wasn't the check's zero, they were 0.05 V off. The measured values were interpolated or scaled from other doses, and the other elements and quantities are unchecked at this one. No measured shift was compared for P.", "limits": "There is no silicon channel, gate metal or fixed charge, and the layer was put at the interface by hand. The potentials have no explicit long-range electrostatics. PET-MAD's energies favour large dipoles more than r²SCAN's do, so it probably exaggerates differences between layers. The slab's free faces can set its gap. The melt's height is fixed by an assumed volume for each oxide, which the added thickness mostly repeats.", "note": "This is one small glass. Its step scatters from glass to glass by 0.6 to 1.2 V, depending on the layer, so only the mean of many is a prediction. A state's shares are as the DFT code divides it among the atoms, and another division would give other shares.", "zero_of_the_shifts": "The blank only adds HfO₂ to HfO₂, which should shift nothing, yet its vacuum step lies 0.21 ± 0.05 V from that of the stack with no layer, for an unknown cause. So the zero of these shifts is unsure by about that much, and those from the blank were mostly more negative than the measured ones.", "threshold_shift_of_all_cells_V": {"mean": -0.43, "standard_error": 0.091, "cells": 123, "mean_from_the_stack_with_no_layer": -0.207}, "r2SCAN": {"vacuum_step_hafnia_less_silica_eV": -1.072, "slab_gap_eV": 4.056, "highest_filled_state_shares": {"Si": 0.01, "O": 0.93, "Hf": 0.02, "P": 0.05}, "lowest_empty_state_shares": {"Si": 0.0, "O": 0.41, "Hf": 0.56, "P": 0.03}, "threshold_shift_V": -0.529, "largest_force_left_eV_per_angstrom": 0.072, "dopants": {"P": {"effective_coordination_number": 3.76, "oxygen_bond_angstrom": 1.541, "share_of_its_oxygens_on_Si": 0.13, "share_of_its_oxygens_on_Hf": 0.73}}, "Si_O_Si_bridges": 46, "oxygens_on_one_Si": 4, "O_O_bonds": 0}, "structure_from_the_learned_potentials": {"cell_angstrom": [10.5, 10.5, 29.0], "elements": "Si Si O O Si O O Si O Si Si Si O O O O Si Si O O O O Si O O O O O Si O Si O O O O O Si O Si O Si O O O O O O O O O Si O Si Si Si Si O Si O O O O O Si Si O O O O O O Si O O O O O O Hf O O O O O Hf O O Hf O Hf O O Hf O O O Hf Hf O Hf Hf O O Hf O O O O Hf Hf O Hf Hf Hf O O O O Hf O O O O O O O Hf O Hf Hf O O Hf O O O O Hf Hf Hf O Hf O O O O O O O P O O O O P P O P", "tags": "10011110111001011101001010100101101010011100011111101000111000010011101011221221211222222111112112122221121222212121111222111111212221212121112211111111111111", "positions_angstrom": [[9.292, 3.747, 13.369], [10.06, 7.42, 6.569], [2.42, 7.739, 7.707], [3.755, 8.047, 9.997], [0.603, 0.564, 12.21], [0.781, 3.329, 9.867], [8.505, 3.066, 10.258], [6.4, 3.985, 7.115], [5.453, 9.985, 10.822], [3.844, 2.758, 12.788], [8.426, 2.005, 11.456], [7.18, 6.887, 6.262], [9.618, 8.591, 7.62], [4.208, 1.237, 12.345], [2.889, 2.609, 8.631], [0.81, 9.132, 9.936], [1.141, 3.77, 11.386], [7.838, 4.481, 9.854], [6.654, 5.325, 6.172], [0.823, 5.348, 11.378], [2.307, 5.9, 5.911], [6.117, 7.909, 5.532], [5.117, 4.965, 11.373], [0.992, 3.598, 7.105], [4.2, 4.41, 10.184], [8.722, 7.001, 5.703], [9.899, 7.492, 11.507], [6.251, 1.048, 8.679], [8.091, 9.01, 7.985], [5.042, 3.829, 12.52], [3.432, 8.661, 8.557], [1.708, 0.751, 10.992], [1.924, 1.412, 15.949], [0.709, 1.144, 8.553], [8.988, 5.572, 10.125], [4.889, 4.062, 7.685], [9.8, 5.906, 11.483], [2.571, 5.163, 8.386], [4.986, 8.916, 6.157], [2.047, 7.575, 11.807], [1.499, 0.053, 9.495], [0.456, 9.511, 12.52], [0.806, 8.001, 5.665], [0.138, 6.085, 7.33], [6.625, 2.439, 6.534], [7.705, 9.655, 17.918], [7.2, 1.057, 11.149], [9.119, 5.29, 12.859], [0.135, 3.258, 12.576], [6.616, 5.007, 10.785], [3.634, 7.727, 11.575], [2.778, 10.134, 8.55], [0.718, 8.396, 11.409], [1.266, 2.675, 8.44], [3.678, 4.028, 8.751], [6.469, 0.862, 7.054], [4.531, 6.398, 11.876], [4.942, 10.301, 12.348], [8.083, 2.828, 12.799], [7.447, 4.266, 8.314], [7.717, 10.283, 6.998], [4.834, 8.659, 7.763], [3.55, 8.438, 5.47], [6.657, 0.131, 9.967], [1.484, 5.181, 7.16], [7.299, 7.582, 7.748], [2.571, 3.291, 11.924], [7.742, 9.519, 9.484], [0.959, 1.125, 13.717], [5.354, 0.035, 6.129], [4.085, 8.947, 12.561], [2.321, 7.546, 6.092], [2.339, 9.821, 17.98], [1.034, 4.488, 16.39], [3.694, 4.398, 23.479], [6.139, 7.892, 23.526], [4.987, 0.848, 19.624], [6.459, 6.14, 21.714], [7.576, 0.892, 21.994], [1.993, 9.566, 14.907], [3.738, 6.137, 21.518], [10.122, 6.508, 17.058], [5.362, 2.716, 17.889], [8.993, 9.64, 21.517], [7.576, 4.391, 22.0], [8.947, 7.892, 23.475], [3.693, 0.893, 23.469], [2.327, 7.889, 21.996], [6.134, 0.888, 23.519], [8.917, 1.721, 15.986], [7.751, 1.012, 19.783], [3.34, 5.264, 15.4], [9.052, 9.507, 19.454], [3.552, 2.77, 14.356], [8.94, 0.894, 23.471], [5.122, 9.841, 17.635], [2.641, 3.32, 15.976], [10.241, 6.14, 23.103], [0.359, 5.079, 18.82], [2.327, 4.391, 22.0], [4.992, 9.638, 23.098], [6.458, 2.642, 21.712], [1.213, 9.641, 21.716], [6.527, 4.372, 18.284], [10.312, 0.653, 19.414], [6.138, 4.387, 23.53], [7.787, 7.862, 19.907], [8.986, 2.645, 21.518], [4.99, 6.139, 23.106], [2.324, 0.892, 21.999], [3.737, 2.648, 21.52], [9.055, 6.409, 19.14], [7.579, 7.89, 22.0], [3.968, 2.729, 19.47], [1.208, 6.14, 21.709], [7.812, 2.551, 17.67], [2.735, 2.671, 17.849], [10.22, 8.003, 19.203], [9.14, 2.426, 19.276], [8.945, 4.398, 23.476], [3.74, 9.638, 21.514], [1.207, 2.641, 21.709], [2.504, 1.097, 19.873], [7.308, 6.255, 17.811], [2.735, 4.403, 19.909], [2.672, 7.828, 19.933], [1.428, 1.016, 18.135], [5.332, 4.492, 19.803], [10.24, 9.64, 23.105], [3.728, 6.149, 19.511], [0.889, 7.888, 23.526], [0.883, 0.892, 23.528], [4.989, 2.641, 23.105], [5.02, 7.729, 18.991], [0.888, 4.388, 23.526], [8.145, 4.337, 19.603], [3.696, 7.891, 23.468], [3.784, 9.534, 19.272], [10.238, 2.641, 23.103], [6.263, 8.184, 17.412], [6.006, 10.423, 13.614], [6.338, 0.887, 18.144], [6.463, 9.639, 21.706], [8.986, 6.142, 21.518], [10.399, 0.255, 15.892], [10.235, 2.26, 17.556], [9.292, 3.336, 14.938], [2.31, 6.34, 17.502], [4.46, 7.412, 16.292], [0.745, 5.578, 17.418], [4.503, 5.309, 17.593], [6.762, 8.948, 15.475], [6.718, 0.96, 15.946], [8.352, 0.262, 14.434], [1.23, 0.292, 15.066], [3.694, 6.155, 16.554], [9.725, 1.075, 11.565], [6.954, 10.327, 14.851]]}, "structure_after_r2SCAN": {"cell_angstrom": [10.5, 10.5, 29.0], "elements": "Si Si O O Si O O Si O Si Si Si O O O O Si Si O O O O Si O O O O O Si O Si O O O O O Si O Si O Si O O O O O O O O O Si O Si Si Si Si O Si O O O O O Si Si O O O O O O Si O O O O O O Hf O O O O O Hf O O Hf O Hf O O Hf O O O Hf Hf O Hf Hf O O Hf O O O O Hf Hf O Hf Hf Hf O O O O Hf O O O O O O O Hf O Hf Hf O O Hf O O O O Hf Hf Hf O Hf O O O O O O O P O O O O P P O P", "tags": "10011110111001011101001010100101101010011100011111101000111000010011101011221221211222222111112112122221121222212121111222111111212221212121112211111111111111", "positions_angstrom": [[9.304, 3.829, 13.292], [10.06, 7.42, 6.569], [2.42, 7.739, 7.707], [3.748, 8.063, 10.003], [0.575, 0.585, 12.192], [0.772, 3.348, 9.842], [8.51, 3.1, 10.252], [6.4, 3.985, 7.115], [5.468, 9.985, 10.796], [3.868, 2.788, 12.708], [8.419, 2.036, 11.444], [7.18, 6.887, 6.262], [9.618, 8.591, 7.62], [4.193, 1.267, 12.247], [2.889, 2.609, 8.631], [0.83, 9.142, 9.932], [1.153, 3.82, 11.34], [7.854, 4.513, 9.838], [6.654, 5.325, 6.172], [0.849, 5.4, 11.314], [2.307, 5.9, 5.911], [6.117, 7.909, 5.532], [5.146, 5.007, 11.344], [0.992, 3.598, 7.105], [4.228, 4.448, 10.159], [8.722, 7.001, 5.703], [9.903, 7.534, 11.449], [6.251, 1.048, 8.679], [8.091, 9.01, 7.985], [5.081, 3.842, 12.459], [3.432, 8.661, 8.557], [1.699, 0.768, 10.988], [1.921, 1.581, 15.853], [0.709, 1.144, 8.553], [9.022, 5.6, 10.041], [4.889, 4.062, 7.685], [9.822, 5.953, 11.399], [2.571, 5.163, 8.386], [4.986, 8.916, 6.157], [2.061, 7.615, 11.836], [1.506, 0.064, 9.495], [0.442, 9.535, 12.516], [0.806, 8.001, 5.665], [0.138, 6.085, 7.33], [6.625, 2.439, 6.534], [7.817, 9.968, 17.777], [7.19, 1.095, 11.128], [9.116, 5.353, 12.761], [0.136, 3.312, 12.509], [6.649, 5.07, 10.77], [3.649, 7.76, 11.586], [2.778, 10.134, 8.55], [0.731, 8.423, 11.409], [1.266, 2.675, 8.44], [3.678, 4.028, 8.751], [6.469, 0.862, 7.054], [4.547, 6.426, 11.867], [4.956, 10.346, 12.309], [8.093, 2.881, 12.778], [7.447, 4.266, 8.314], [7.717, 10.283, 6.998], [4.834, 8.659, 7.763], [3.55, 8.438, 5.47], [6.673, 0.139, 9.962], [1.484, 5.181, 7.16], [7.299, 7.582, 7.748], [2.584, 3.342, 11.873], [7.763, 9.53, 9.483], [0.896, 1.187, 13.687], [5.354, 0.035, 6.129], [4.118, 8.986, 12.562], [2.321, 7.546, 6.092], [2.457, 10.107, 17.862], [1.078, 4.77, 16.167], [3.849, 4.718, 23.332], [6.294, 8.212, 23.38], [5.095, 1.157, 19.489], [6.614, 6.461, 21.568], [7.731, 1.213, 21.848], [2.011, 9.692, 14.887], [3.893, 6.457, 21.372], [10.223, 6.803, 16.868], [5.468, 3.017, 17.761], [9.148, 9.96, 21.371], [7.731, 4.712, 21.854], [9.102, 8.213, 23.329], [3.848, 1.213, 23.323], [2.482, 8.21, 21.85], [6.289, 1.208, 23.373], [8.986, 1.891, 15.916], [7.872, 1.322, 19.647], [3.509, 5.398, 15.29], [9.177, 9.816, 19.304], [3.59, 2.822, 14.274], [9.096, 1.215, 23.324], [5.24, 10.111, 17.517], [2.628, 3.509, 15.804], [10.396, 6.46, 22.957], [0.449, 5.342, 18.615], [2.482, 4.712, 21.854], [5.147, 9.958, 22.951], [6.613, 2.963, 21.566], [1.368, 9.961, 21.57], [6.621, 4.679, 18.158], [10.426, 0.965, 19.309], [6.293, 4.708, 23.383], [7.918, 8.177, 19.751], [9.141, 2.966, 21.372], [5.145, 6.459, 22.959], [2.479, 1.212, 21.852], [3.892, 2.968, 21.373], [9.174, 6.719, 18.962], [7.734, 8.21, 21.853], [4.07, 3.042, 19.312], [1.363, 6.46, 21.562], [7.91, 2.814, 17.53], [2.825, 2.956, 17.673], [10.331, 8.315, 19.004], [9.247, 2.743, 19.13], [9.1, 4.718, 23.329], [3.895, 9.958, 21.367], [1.362, 2.961, 21.562], [2.624, 1.425, 19.728], [7.426, 6.56, 17.68], [2.85, 4.71, 19.752], [2.787, 8.132, 19.783], [1.521, 1.28, 18.033], [5.453, 4.792, 19.678], [10.395, 9.96, 22.959], [3.835, 6.46, 19.365], [1.044, 8.208, 23.379], [1.038, 1.212, 23.381], [5.144, 2.961, 22.958], [5.135, 8.015, 18.862], [1.043, 4.708, 23.38], [8.258, 4.645, 19.46], [3.852, 8.211, 23.322], [3.908, 9.823, 19.129], [10.393, 2.961, 22.956], [6.386, 8.458, 17.293], [6.047, 10.577, 13.532], [6.434, 1.178, 18.024], [6.618, 9.959, 21.56], [9.142, 6.463, 21.371], [10.424, 0.365, 15.918], [10.335, 2.529, 17.413], [9.368, 3.486, 14.863], [2.406, 6.57, 17.299], [4.555, 7.63, 16.123], [0.829, 5.852, 17.215], [4.632, 5.597, 17.49], [6.87, 9.158, 15.37], [6.793, 1.183, 15.803], [8.433, 0.447, 14.305], [1.228, 0.401, 15.05], [3.815, 6.364, 16.403], [9.709, 1.095, 11.523], [7.036, 10.531, 14.736]]}, "run_times": ["melt and quench of 2 cells with the learned potential PET-MAD, 64 runs (158 atoms): 2,179 to 6,415 s each on 4 vCPUs (AMD EPYC, Intel Xeon).", "r²SCAN relaxation, 128 runs (158 atoms): 103 to 735 s each on 16 vCPUs (AMD EPYC, Intel Xeon).", "HSE06 single point, 4 runs (158 atoms): 361 to 470 s each on 16 vCPUs (AMD EPYC)."]}